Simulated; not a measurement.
{"film": "amorphous InGaZnO₄", "defect": "an oxygen vacancy", "method": "Plane-wave PAW DFT in VASP 6.6.1, with the potentials In_d, Ga_d_GW, Zn, O and H, at 450 eV, in a periodic amorphous cell of about 72 metal atoms, made self-consistent at the one k-point (¼, ¼, ¼). Each run begins with a rough one in PBEsol, which in a charged cell gives a BRMIX warning, as it starts from neutral atoms. Every run is a single point at a structure that r²SCAN relaxed in our DFT code, in a cell that a learned potential had quenched. A defect's structure is a minimum from a search about one site. It needn't be the lowest there, nor its charge the stable one. The cell has one defect for about 100 O, and a uniform background cancels any charge. Its O are matched to the perfect film's by the least movement, which also names any vacant site, and a distance from the defect is from the nearest of that site and its H. r²SCAN and LAK are meta-GGAs, and HSE06 is a screened hybrid. A quadrupole coupling, as NMR sees it, is C_Q = eQV_zz/h, where V_zz is the largest principal value in size of the electric field gradient at the nucleus, with the atoms at rest and no spin. η is that tensor's asymmetry, from 0 to 1, and near 1 the sign of C_Q means little. Q is 2.85783 for ²H, −25.58 for ¹⁷O, 772 for ¹¹⁵In, 107 for ⁷¹Ga and 122 for ⁶⁷Zn, in mb (Pyykkö, Mol. Phys. 116, 1328, 2018), the last good to 8%. The cores are frozen, so their polarisation is left out. The atoms described are any H, any hydroxyl's O, the nearest metal to any H on metal and, where electrons are trapped, the nearby metal or pair of metals whose spheres gain most s electrons in r²SCAN. Beside an H, those must also match the metals that hold the electrons in our DFT code. If that leaves no O or no metal, the most changed one is added, which is that within 4 Å whose 1s level the defect moves most, up or down. In, Ga and Zn count as bonded to O within 2.65, 2.35 and 2.5 Å, and to H within 2.45, 2.2 and 2.25, and H to O within 1.3.", "film's_making": "The film is modelled by 8 cubic, periodic and stoichiometric cells of 168 atoms, with no surface and no hydrogen of their own. A learned potential cooled each from a melt, at 10 K/ps from 1,900 to 700 K, at no pressure. r²SCAN relaxed the cells to zero pressure, though a cube keeps a shear stress of about 1 GPa, and aged them: it put a vacancy (neutral, and +2) or a proton at each O, or a hydride beside each metal atom, relaxed, undid that and relaxed again, and kept any form that was over 0.04 eV lower with no O–O or metal–metal bond. A wider search can still find lower ones. A sputtered or ALD film isn't made so, and its structure may differ.", "known_errors": "Against PySCF's r²SCAN with all electrons in 11 small molecules, the gradients at In, Ga and Zn were on average 10 to 12% too small with the usual potentials, and 2 to 4% with semicore ones, which free the next s and p shells. With either they were about 4% too small at O, and 3% too large at H. In four cells of amorphous InGaZnO₄, semicore potentials raised In's by 10%, Ga's by 9% and Zn's by 4%. No value here is corrected for that. In five defects' cells with the usual potentials, a cutoff of 600 eV or four k-points moved an element's in r²SCAN by under 1% on average. No larger cell was tried, and no second code has repeated a film.", "lab_check": "Against seven measured couplings of Zn, Ga and O in crystalline oxides and hydroxides, r²SCAN's median miss was 20%, which misses our bar of 15%, LAK's 20% and HSE06's 18%. r²SCAN's were 20 to 26% too small at three Ga, 43% at the one Zn, and up to 17% too large at three O. With semicore potentials, which we tried afterwards, its median miss was 18%. We found none at In or H, or in a film.", "series": "Quadrupole couplings: oxygen vacancies in amorphous InGaZnO₄", "cell": {"name": "cell 5, site 152", "atoms_with_no_defect": "In24 Ga24 Zn24 O96", "side_Å": 12.84, "film's_density_g/cm³": 5.84}, "charge": "+2", "metals_about_the_vacant_site_in_the_perfect_film": "InGaZn", "atoms_within_4_Å_of_the_defect_or_described_below,_by_their_numbers_in_this_cell,_xyz_in_Å": "the vacant site: 0.00 0.00 0.00; Ga 24: -1.90 -1.14 0.62; In 6: 1.32 -0.78 -1.93; O 124: -2.38 -0.17 -0.89; Zn 63: 1.45 0.82 2.09; O 86: 1.56 -2.14 -0.41; O 150: -0.36 0.25 -2.64; Ga 41: -1.46 1.47 -1.74; O 110: -2.01 0.15 1.93; O 146: -0.56 -2.37 1.37; O 166: 0.04 2.27 1.98; O 122: 2.13 1.27 -1.80; Ga 33: -1.76 1.99 1.71; O 155: -2.15 2.36 -0.13; Ga 39: 0.14 -3.30 -0.18; O 149: 2.65 -0.83 1.83; O 139: 0.44 -0.38 3.30; O 154: -1.47 -3.06 -1.10; In 11: 1.29 -2.27 2.57; O 125: -0.51 3.03 -2.09; O 115: 2.80 2.17 1.58", "nuclei": [{"nucleus": "¹⁷O of atom 86", "is": "the most changed O within 4 Å", "neighbours_(and_how_many_O_each_metal_has)": "Ga at 1.85 Å (4 O), In at 2.05 Å (5 O), Zn at 2.09 Å (5 O)", "from_the_defect_Å": 2.68, "in_the_perfect_film": "Ga at 1.82 Å (4 O), Zn at 2.02 Å (5 O), In at 2.10 Å (6 O)", "moved_from_there_Å": 0.41, "in_the_perfect_film_in_r²SCAN": {"C_Q_MHz": 5.69, "η": 0.52}, "C_Q_MHz": {"r²SCAN": 5.95, "LAK": 5.55, "HSE06": 6.17}, "η": {"r²SCAN": 0.41, "LAK": 0.43, "HSE06": 0.42}}, {"nucleus": "⁶⁷Zn of atom 63", "is": "the most changed metal within 4 Å", "neighbours": "O at 1.98, 1.98, 2.02 and 2.05 Å; nearest metal Ga at 2.98 Å", "from_the_defect_Å": 2.67, "in_the_perfect_film": "O at 2.02, 2.06, 2.13, 2.14 and 2.15 Å; nearest metal In at 3.10 Å", "moved_from_there_Å": 0.64, "in_the_perfect_film_in_r²SCAN": {"C_Q_MHz": 4.2, "η": 0.52}, "C_Q_MHz": {"r²SCAN": 48.5, "LAK": 49.6, "HSE06": 48.6}, "η": {"r²SCAN": 0.15, "LAK": 0.15, "HSE06": 0.16}}], "other_atoms_within_4_Å": {"columns": "the atom (and its neighbours), its distance from the defect in Å, C_Q in MHz in the perfect film in r²SCAN, the same here in r²SCAN, LAK and HSE06, and η here in r²SCAN", "rows": ["Ga 24 (4 O, was 5 O) 2.30 -19.6 15.6 15.7 16.3 0.64", "In 6 (5 O, was 6 O) 2.47 270 -160 -157 -171 0.84", "O 124 (In2Ga2) 2.54 2.73 4.34 4.12 4.47 0.71", "O 150 (InGa2) 2.68 5.40 6.25 5.90 6.47 0.27", "Ga 41 (5 O) 2.71 24.6 16.3 16.3 16.8 0.23", "O 110 (Ga3, was InGa3) 2.79 2.58 3.77 3.55 3.92 0.62", "O 146 (In2Ga2) 2.79 2.50 -3.40 -3.31 -3.46 0.69", "O 166 (InGaZn2) 3.01 -2.99 -3.17 -2.97 -3.32 0.21", "O 122 (In3, was In3Ga) 3.06 -1.18 3.63 3.46 3.79 0.16", "Ga 33 (4 O) 3.16 -19.2 -20.1 -20.2 -21.1 0.44", "O 155 (InGa2Zn) 3.20 1.45 1.30 1.13 1.44 0.63", "Ga 39 (4 O) 3.31 20.6 25.1 25.3 26.3 0.48", "O 149 (InGaZn2) 3.32 -1.90 1.86 1.79 1.86 0.74", "O 139 (In2GaZn) 3.35 -1.72 2.20 2.14 2.24 0.89", "O 154 (InGa2) 3.57 3.62 3.88 3.61 4.09 0.35", "In 11 (5 O) 3.67 126 -119 -119 -128 0.67", "O 125 (Ga2Zn2) 3.72 -2.91 -3.31 -3.10 -3.50 0.94", "O 115 (In2Zn2) 3.88 2.08 -1.68 -1.59 -1.73 0.75"]}, "run_times": ["r²SCAN ground state, with core levels and field gradients, in VASP, 2 runs (167 to 168 atoms): 502 to 905 s each on 16 vCPUs (AMD EPYC, Intel Xeon).", "LAK ground state, with core levels and field gradients, in VASP (167 atoms): 816 s on 16 vCPUs (AMD EPYC).", "HSE06 ground state, with core levels and field gradients, in VASP (167 atoms): 2,730 s on 16 vCPUs (AMD EPYC)."]}